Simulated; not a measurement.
{"formula": "NiAl8", "space_group": "I4/mmm", "property": "orbital make-up of the electronic states", "method": {"name": "r²SCAN, with Löwdin's projections of the states", "program": "our DFT code", "known_error": "In our tests on 61 crystals, our DFT code and VASP agreed within 0.05 eV on a centre and 1 point on a share nine times in ten, but another choice of orbitals often changes a share by 10 to 60% of itself, and typically moves a centre by 0.1 eV, or by 0.3 for an early metal's d and 0.7 for a metal's p."}, "notes": ["Our DFT code projects the states on free atoms' orbitals, made orthogonal by Löwdin's method, and our own script averages over energy, so counts and shares are approximate.", "A shell's centre is the mean energy of the middle 80% of its filled states, over all its element's atoms, and its marks are the means around their 10% and 90% points. Its count includes its share of the bonds, so a formally empty shell has one too.", "Energies are from the Fermi level, and states are counted down to −12 eV, or −17 for Al 3p. A shell may have gaps between its marks, so its centre is a mean and needn't be a level. Weight in a distant band can pull a mark far out, and the centre too.", "Densities of states are of both spins, and are converged to about 5%, except beside narrow peaks and in dips. Those at the Fermi level are averaged over about 0.1 eV, so beside a steep edge they take in its tail.", "The rest of the states lies in shells that aren't named, such as most elements' outer s, or in no orbital, as between the atoms. Most metals' empty p shells aren't projected on, so their neighbours' counts and shares take in part of that weight."], "structure": {"cell": {"a": 8.334, "c": 3.889}, "sites": [["Ni", "2a", 0, 0, 0], ["Al", "8h", 0.3405, 0.3405, 0], ["Al", "8i", 0.3261, 0, 0]], "relaxed_in": "r²SCAN", "starting_structure": "a calculated one from the Alexandria database"}, "values": {"filled_shells": {"Ni 3d": {"electrons_per_atom": 8.9, "centre_eV": -2.21, "lower_mark_eV": -3.6, "upper_mark_eV": -1.0}, "Al 3p": {"electrons_per_atom": 2.1, "centre_eV": -4.48, "lower_mark_eV": -9.0, "upper_mark_eV": -0.9}}, "states_at_the_fermi_level_per_eV_per_atom": 0.41, "mean_states_per_eV_per_atom_in_ranges_from_the_fermi_level": {"−1.5 to 0 eV": 0.43, "−0.3 to 0 eV": 0.46, "0 to 0.3 eV": 0.35, "0 to 1.5 eV": 0.35}, "shares_at_the_fermi_level_percent": {"Al 3p": 57, "Ni 3d": 13, "the rest": 30}, "states_at_the_fermi_level_per_eV_per_atom_of_its_element": {"Ni 3d": 0.48, "Al 3p": 0.26}}, "ground_state": {"method": "r²SCAN", "program": "our DFT code", "energy_above_hull_meV_per_atom": 84, "magnetic_order": "none"}, "notes_on_the_results": {"notes": ["Within 1.5 eV of the Fermi level the density of states, per eV and atom and averaged over about 0.1 eV, is highest (0.51) at the lower end of that range. Within 1.5 eV of the Fermi level it is lowest (0.26) at +0.70 eV."]}, "run_times": {"this_property": ["Our DFT code, r²SCAN single point with density of states (9 atoms, 10×10×10 k-mesh, 19×19×19 k-mesh for the density of states): 23 s on 16 vCPUs (Intel Xeon)."]}}